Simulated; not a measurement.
{"formula": "La4ZnIn", "space_group": "C2/m", "property": "electric field gradients and quadrupole couplings", "method": {"name": "r²SCAN", "program": "dft", "known_error": "In our tests on 74 crystals, none a known magnet or with a U, 83 quadrupole couplings lay typically 10% from the measured ones, but small ones can be far off, and in four salts with nearly degenerate d orbitals Fe's Mössbauer splittings were mostly 1.6 to 3 times too large."}, "notes": ["The gradients are for atoms at rest. Vzz is the tensor's principal value of largest size. A coupling is the size of eQVzz/h, for the isotope's tabulated quadrupole moment Q (Stone, IAEA, INDC(NDS)-0833, 2021). A site's number counts its element's sites in the structure's order.", "Spin–orbit coupling is left out, which can move the gradients at and beside In. In our tests it moved some heavy elements' by next to nothing, and Bi's in Bi₂Se₃ by over half.", "The gradients are those of the magnetic state, whose order, uneven filling of the orbitals or slight distortion can give a site a gradient or an asymmetry that the structure's symmetry forbids. Where it makes a site's atoms differ, the largest is given. An NQR line leaves out the hyperfine field of that order, which would split it.", "The remaining notes are on the crystal's structure and ground state.", "r²SCAN can give a metal moments that are too large, or that the real one lacks, and can choose the wrong order."], "caution": "Some of these results are doubtful; see the notes after them.", "structure": {"cell": {"a": 12.791, "b": 3.958, "c": 7.996, "beta": 108.13}, "sites": [["La", "4i", 0.3515, 0, 0.6883], ["La", "4i", 0.3579, 0, 0.1652], ["Zn", "2a", 0, 0, 0], ["In", "2c", 0, 0, 0.5]], "relaxed_in": "r²SCAN", "starting_structure": "a calculated one from the Alexandria database"}, "values": {"sites": {"La1": {"Vzz_1e21_V_per_m2": 6.6, "asymmetry": 0.07, "isotope": "139La", "quadrupole_coupling_size_MHz": 32.9, "highest_NQR_line_MHz": 7.04}, "La2": {"Vzz_1e21_V_per_m2": 8.5, "asymmetry": 0.25, "isotope": "139La", "quadrupole_coupling_size_MHz": 42.3, "highest_NQR_line_MHz": 9.01}, "Zn": {"Vzz_1e21_V_per_m2": -2.43, "asymmetry": 0.78, "isotope": "67Zn", "quadrupole_coupling_size_MHz": 7.18, "highest_NQR_line_MHz": 1.97}, "In": {"Vzz_1e21_V_per_m2": 4.68, "asymmetry": 0.17, "Vzz_axis": "along b", "isotope": "115In", "quadrupole_coupling_size_MHz": 87.4, "highest_NQR_line_MHz": 14.5}}}, "ground_state": {"method": "r²SCAN", "program": "dft", "energy_above_hull_meV_per_atom": 35, "magnetic_order": "ferromagnetic", "kind_of_order_is_decided_in_this_method": false}, "notes_on_the_results": {"notes": ["By Löwdin's projections, In's p orbital along the axis of Vzz holds 0.67 electrons, and the two across it 0.81 each on average. These counts move charge from anions to cations, so they compare only between sites with like neighbours, and to about 0.03 electron. In our tests an imbalance of under 0.2 electron followed the gradient poorly.", "At La1, La2 and Zn, a coarser mesh of k-points may change the gradient by up to a quarter, or by 0.04 × 10²¹ V/m² where it is small.", "The remaining notes are on the crystal's structure and ground state.", "The crystal's relaxation moved far from the starting structure.", "The magnetic order is undecided, since a rougher run with opposed spins, which are slight within the atomic spheres, ended near or below parallel spins and wasn't followed up."]}, "run_times": {"this_property": ["r²SCAN single point with electric field gradients, 2 runs (6 atoms, spin-polarised): 65 s (972 k-points) and 88 s (2,304 k-points) on 16 vCPUs (AMD EPYC).", "r²SCAN single point (6 atoms, 648 k-points, spin-polarised): 39 s on 16 vCPUs (AMD EPYC).", "Together these used 51 vCPU-minutes."]}}